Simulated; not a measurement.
{"series": "Exchange of Cl in MCp2Cl2 with H2O, in the gas", "what_changes": "the central atom, M", "about": "These values are gathered from the members' own records, and the series may have further members that aren't given here. A pair of members is compared in the methods that have both. The methods disagree on it if two put it in opposite orders, each by more than any stated margin, and it's otherwise too close to tell if one is within that margin. Signs are counted likewise. A percentage is null where the mean size is within the margin. Agreement between methods doesn't show that they're right.", "quantities": [{"quantity": "the reaction's enthalpy at 298 K, in kJ/mol", "methods_and_checks": ["Single points, in Gaussian bases, on PBE0-D3(BJ) structures, with shared vibrational and spin–orbit terms. CCSD(T) is in a triple-zeta basis, with MP2's correction to quadruple zeta. A member may never have been made. The check that follows covers only the members that are marked as within it. On 30 measured exchange enthalpies (nearly all the mean, per ligand, of replacing all of a centre's halides, methyls or hydrides with HF or water), ωB97M-V is off by a mean of 5 kJ/mol (11%), and passes the marks that were set beforehand."], "members": [{"member": "TiCp2Cl2", "ωB97M-V": 42.0, "PBE0-D3(BJ)": 48.2, "r²SCAN-D4": 37.8, "ωB97M(2)": 48.4, "CCSD(T)": 46.0}, {"member": "ZrCp2Cl2", "ωB97M-V": 48.4, "PBE0-D3(BJ)": 54.8, "r²SCAN-D4": 46.1, "ωB97M(2)": 50.5, "CCSD(T)": 51.0}, {"member": "HfCp2Cl2", "ωB97M-V": 45.2, "PBE0-D3(BJ)": 50.9, "r²SCAN-D4": 40.9, "ωB97M(2)": 46.8, "CCSD(T)": 43.5}], "agreement": {"margin": 4.0, "all methods": {"on_each_member's_sign": {"agree": 3, "disagree": 0}, "on_each_pair's_order": {"agree": 0, "disagree": 0, "too_close_to_tell": 3}}, "PBE0-D3(BJ) against ωB97M-V": {"on_each_member's_sign": {"agree": 3, "disagree": 0}, "on_each_pair's_order": {"agree": 1, "disagree": 0, "too_close_to_tell": 2}, "mean_difference": 6.1, "mean_absolute_difference_as_percent_of_the_mean_size": 13.5, "mean_absolute_difference_in_changes_between_members_as_percent_of_their_mean_size": 10.9}, "r²SCAN-D4 against ωB97M-V": {"on_each_member's_sign": {"agree": 3, "disagree": 0}, "on_each_pair's_order": {"agree": 1, "disagree": 0, "too_close_to_tell": 2}, "mean_difference": -3.6, "mean_absolute_difference_as_percent_of_the_mean_size": 8.0, "mean_absolute_difference_in_changes_between_members_as_percent_of_their_mean_size": 31.3}, "ωB97M(2) against ωB97M-V": {"on_each_member's_sign": {"agree": 3, "disagree": 0}, "on_each_pair's_order": {"agree": 0, "disagree": 0, "too_close_to_tell": 3}, "mean_difference": 3.37, "mean_absolute_difference_as_percent_of_the_mean_size": 7.4, "mean_absolute_difference_in_changes_between_members_as_percent_of_their_mean_size": 75.0}, "CCSD(T) against ωB97M-V": {"on_each_member's_sign": {"agree": 3, "disagree": 0}, "on_each_pair's_order": {"agree": 1, "disagree": 0, "too_close_to_tell": 2}, "mean_difference": 1.63, "mean_absolute_difference_as_percent_of_the_mean_size": 6.1, "mean_absolute_difference_in_changes_between_members_as_percent_of_their_mean_size": 89.1}}}, {"quantity": "the saddle point's enthalpy over the separate reactants at 298 K, in kJ/mol", "methods_and_checks": ["Single points, in Gaussian bases, on PBE0-D3(BJ) structures, with shared vibrational and spin–orbit terms. CCSD(T) is in a triple-zeta basis, with MP2's correction to quadruple zeta. A member may never have been made. The check that follows covers only the members that are marked as within it. A check on 9 measured activation energies (of β-hydride elimination from alkyls of B, Al and Ga, and of the decay of SiH4, Si2H6 and GeH4) missed its marks, as only 5 gave a saddle in PBE0. With ωB97M-V added for such saddles, 9 of the same cases give one, and ωB97M-V is off by a mean of 10 kJ/mol (6.3%), and most on Si2H6, whose saddle lies under its products. Its changes between like molecules are 83% off, and too few are clear for a verdict. Any complex of the two reactants isn't calculated here. Where a Lewis acid meets a base such as NH3 or H2O, the barrier from their complex can be higher by 100 kJ/mol or more."], "members": [{"member": "TiCp2Cl2", "ωB97M-V": 89.1, "PBE0-D3(BJ)": 87.0, "r²SCAN-D4": 77.4, "ωB97M(2)": 90.5, "CCSD(T)": 90.1}, {"member": "ZrCp2Cl2", "note": "In enthalpy the saddle lies below the separate products, so parting those takes more than this barrier.", "ωB97M-V": 23.0, "PBE0-D3(BJ)": 22.3, "r²SCAN-D4": 17.8, "ωB97M(2)": 29.6, "CCSD(T)": 29.5}, {"member": "HfCp2Cl2", "note": "In enthalpy the saddle lies below the separate products, so parting those takes more than this barrier.", "ωB97M-V": 24.0, "PBE0-D3(BJ)": 24.1, "r²SCAN-D4": 19.4, "ωB97M(2)": 30.1, "CCSD(T)": 30.9}], "agreement": {"margin": 4.0, "all methods": {"on_each_member's_sign": {"agree": 3, "disagree": 0}, "on_each_pair's_order": {"agree": 2, "disagree": 0, "too_close_to_tell": 1}}, "PBE0-D3(BJ) against ωB97M-V": {"on_each_member's_sign": {"agree": 3, "disagree": 0}, "on_each_pair's_order": {"agree": 2, "disagree": 0, "too_close_to_tell": 1}, "mean_difference": -0.9, "mean_absolute_difference_as_percent_of_the_mean_size": 2.1, "mean_absolute_difference_in_changes_between_members_as_percent_of_their_mean_size": 3.3}, "r²SCAN-D4 against ωB97M-V": {"on_each_member's_sign": {"agree": 3, "disagree": 0}, "on_each_pair's_order": {"agree": 2, "disagree": 0, "too_close_to_tell": 1}, "mean_difference": -7.17, "mean_absolute_difference_as_percent_of_the_mean_size": 15.8, "mean_absolute_difference_in_changes_between_members_as_percent_of_their_mean_size": 10.7}, "ωB97M(2) against ωB97M-V": {"on_each_member's_sign": {"agree": 3, "disagree": 0}, "on_each_pair's_order": {"agree": 2, "disagree": 0, "too_close_to_tell": 1}, "mean_difference": 4.7, "mean_absolute_difference_as_percent_of_the_mean_size": 10.4, "mean_absolute_difference_in_changes_between_members_as_percent_of_their_mean_size": 7.9}, "CCSD(T) against ωB97M-V": {"on_each_member's_sign": {"agree": 3, "disagree": 0}, "on_each_pair's_order": {"agree": 2, "disagree": 0, "too_close_to_tell": 1}, "mean_difference": 4.8, "mean_absolute_difference_as_percent_of_the_mean_size": 10.6, "mean_absolute_difference_in_changes_between_members_as_percent_of_their_mean_size": 8.9}}}]}